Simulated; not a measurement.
{"formula": "ScTi2Zn3", "space_group": "P4/mmm", "property": "relaxed structure and formation energy", "method": {"name": "r²SCAN", "program": "dft", "known_error": "On alloys and other crystals with few anions or none in our tests, it missed measured formation enthalpies by 0.05 eV per atom and volumes by 1.5% on average. Its competing phases and elements may have used any of our builds. Put on one zero, their energies agreed within 0.13 meV per atom in nine of ten, but about one magnetic run in fifty ended in another state."}, "notes": ["A learned potential took the relaxation's first steps, and DFT finished it. No distortion of lower symmetry was looked for, except any that an order of spins or orbitals brings, so the crystal may be unstable against one.", "The hull is built from a list of measured and predicted phases of these elements, in the same method. Most of those were relaxed by a learned potential and then loosely by DFT, which in a few left the potential's cell as it was.", "In our tests the cohesive energies of 22 transition metals missed by 0.4 eV per atom on average, and a compound carries its elements' errors in proportion.", "The states at the Fermi level are averaged over about 0.1 eV.", "A label such as Zn1 counts that element's sites, in the structure's order.", "The formation energy is relative to hcp Sc (ferromagnetic in r²SCAN, unlike the real metal; the moments lower that metal by about 40 meV per Sc atom), ω-Ti (lower in r²SCAN than its usual form) and hcp Zn.", "Our list of phases has no other structure of this formula, so none was compared.", "r²SCAN can give a metal moments that are too large, or that the real one lacks, and can choose the wrong order."], "caution": "Some of these results are doubtful; see the notes after them.", "structure": {"cell": {"a": 3.223, "c": 9.448}, "sites": [["Sc", "1a", 0, 0, 0], ["Ti", "2g", 0, 0, 0.3422], ["Zn", "1d", 0.5, 0.5, 0.5], ["Zn", "2h", 0.5, 0.5, 0.1827]], "relaxed_in": "r²SCAN", "before_relaxation": {"source": "a calculated one from the Alexandria database", "space_group": "P4/mmm", "cell": {"a": 3.225, "c": 9.554}, "sites": [["Sc", "1a", 0, 0, 0], ["Ti", "2g", 0, 0, 0.3412], ["Zn", "1d", 0.5, 0.5, 0.5], ["Zn", "2h", 0.5, 0.5, 0.1837]]}}, "values": {"formation_energy_eV_per_atom": -0.281, "energy_above_hull_meV_per_atom": 30, "cohesive_energy_eV_per_atom": 3.25, "band_gap_eV": 0.0, "states_at_fermi_level_per_eV_per_atom": 0.42, "unenhanced_sommerfeld_coefficient_mJ_per_K2_per_mol_of_atoms": 0.99, "density_g_per_cm3": 5.7, "volume_Å3_per_atom": 16.36, "magnetic_order": "antiferromagnetic", "kind_of_order_is_decided_in_this_method": true, "net_moment_μB_per_formula_unit": 0.0, "dimensions_of_bonding": 3, "is_polar": false, "nearest_neighbours_Å": {"Ti–Zn": 2.72, "Sc–Zn": 2.86}, "neighbours": {"Sc": "8 Zn at 2.86 Å, 4 Sc at 3.22 Å and 2 Ti at 3.23 Å", "Ti": "8 Zn (4 at 2.72 and 4 at 2.73 Å), 5 Ti (1 at 2.98 and 4 at 3.22 Å) and 1 Sc at 3.23 Å", "Zn1": "8 Ti at 2.72 Å and 2 Zn at 3.00 Å", "Zn2": "4 Ti at 2.73 Å, 4 Sc at 2.86 Å and 5 Zn (1 at 3.00 and 4 at 3.22 Å)"}, "lowest_mixture_of_other_formulas": [{"formula": "TiZn", "space_group": "P4/mmm", "share_of_atoms": 0.667, "formation_energy_eV_per_atom": -0.263, "structure_is_by_analogy": true}, {"formula": "ScZn", "space_group": "Pm-3m", "share_of_atoms": 0.333, "formation_energy_eV_per_atom": -0.407, "structure_is_from": "the Materials Project"}], "energy_above_that_mixture_meV_per_atom": 30}, "notes_on_the_results": {"notes": ["In its magnetic order, a distortion strains the crystal by up to 0.8%, which is averaged out in the structure that is given."]}, "run_times": {"relaxation_and_ground_state": ["The learned potential PET-MAD, first guess at the structure, which DFT may not use (6 atoms): 12 s on 4 vCPUs (AMD EPYC).", "r²SCAN single point, 13 runs: from 7 s (6 atoms, 432 k-points, light settings) to 30 s (6 atoms, 432 k-points, spin-polarised, light settings) on 4 vCPUs (AMD EPYC), summing to 4.1 min.", "r²SCAN single point, 6 runs (12 atoms, spin-polarised): from 9 s (216 k-points, light settings) to 16 s (468 k-points) on 16 vCPUs (AMD EPYC), summing to 74 s.", "r²SCAN relaxation, 2 runs (spin-polarised): 14 s (12 atoms, 192 k-points, 5 steps) and 15 s (6 atoms, 384 k-points, 6 steps) on 16 vCPUs (AMD EPYC).", "r²SCAN single point with band energies (12 atoms, 468 k-points, bands at 222 k-points, spin-polarised): 25 s on 16 vCPUs (AMD EPYC).", "Together these used 51 vCPU-minutes."]}}